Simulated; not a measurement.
{"series": "Capture at the (-1/-2) level of Al_Zn in crystalline InGaZnO₄, with Ga and Zn ordered in rows, alone and with a neighbouring defect", "what_changes": "the neighbour", "about": "These values are gathered from the members' own records, and the series may have further members that aren't given here. A pair of members is compared in the methods that have both. The methods disagree on it if two put it in opposite orders, each by more than any stated margin, and it's otherwise too close to tell if one is within that margin. Signs are counted likewise. A percentage is null where the mean size is within the margin. Agreement between methods doesn't show that they're right.", "quantities": [{"quantity": "the level above the valence band, in eV", "methods_and_checks": ["DFT, in supercells of 120 to 224 sites, with the screened hybrid HSE06, r²SCAN with 1/ε∞ of exact exchange (DD-r²SCAN), the middle-range hybrid HISS and plain r²SCAN. Each has its own band edges and its own curves, along the line between the two charges' minima. A small v is a vacancy. HSE06's levels passed their lab check, missing 55 measured ones, mostly in Si, Ge and GaN, by 0.13 eV on average (10% of the gap), while HISS's and r²SCAN's failed it. HSE06's differences within a host missed by 0.14 eV, nearly their own mean size, its only three in oxides were about 0.4 eV too shallow, and no gate oxide or silicon nitride was checked."], "members": [{"member": "Al_Zn–v_Ga", "note": "-1 is never the stable charge. Its own record has further notes.", "HSE06": 1.41, "DD-r²SCAN": 2.09, "HISS": 1.99, "r²SCAN": 0.67}, {"member": "Al_Zn–v_In", "note": "It lies on site 2 of In's 2 kinds (6 O at a mean 2.19 Å in the crystal).", "HSE06": 1.28, "DD-r²SCAN": 1.97, "HISS": 1.87, "r²SCAN": 0.46}], "agreement": {"margin": 0.03, "all methods": {"on_each_member's_sign": {"agree": 2, "disagree": 0}, "on_each_pair's_order": {"agree": 1, "disagree": 0}}, "DD-r²SCAN against HSE06": {"on_each_member's_sign": {"agree": 2, "disagree": 0}, "on_each_pair's_order": {"agree": 1, "disagree": 0}, "mean_difference": 0.685, "mean_absolute_difference_as_percent_of_the_mean_size": 50.9, "mean_absolute_difference_in_changes_between_members_as_percent_of_their_mean_size": 7.7}, "HISS against HSE06": {"on_each_member's_sign": {"agree": 2, "disagree": 0}, "on_each_pair's_order": {"agree": 1, "disagree": 0}, "mean_difference": 0.585, "mean_absolute_difference_as_percent_of_the_mean_size": 43.5, "mean_absolute_difference_in_changes_between_members_as_percent_of_their_mean_size": 7.7}, "r²SCAN against HSE06": {"on_each_member's_sign": {"agree": 2, "disagree": 0}, "on_each_pair's_order": {"agree": 1, "disagree": 0}, "mean_difference": -0.78, "mean_absolute_difference_as_percent_of_the_mean_size": 58.0, "mean_absolute_difference_in_changes_between_members_as_percent_of_their_mean_size": 61.5}}}, {"quantity": "the mean of the two charges' relaxation energies, in eV", "methods_and_checks": ["DFT, in supercells of 120 to 224 sites, with the screened hybrid HSE06, r²SCAN with 1/ε∞ of exact exchange (DD-r²SCAN), the middle-range hybrid HISS and plain r²SCAN. Each has its own band edges and its own curves, along the line between the two charges' minima. A small v is a vacancy. These missed their lab check: 20 in HSE06, mostly in GaN, were too large by 0.17 eV on average (53% of their mean), as an offset and not a factor, though changes within a host were good to 28%."], "members": [{"member": "Al_Zn–v_Ga", "note": "-1 is never the stable charge. Its own record has further notes.", "HSE06": 1.07, "DD-r²SCAN": 1.28, "HISS": 1.38, "r²SCAN": 0.44}, {"member": "Al_Zn–v_In", "note": "It lies on site 2 of In's 2 kinds (6 O at a mean 2.19 Å in the crystal). HSE06's and r²SCAN's rest on an extended curve.", "HSE06": 1.13, "DD-r²SCAN": 1.24, "HISS": 1.33, "r²SCAN": 0.5}], "agreement": {"margin": 0.03, "all methods": {"on_each_member's_sign": {"agree": 2, "disagree": 0}, "on_each_pair's_order": {"agree": 0, "disagree": 1}}, "DD-r²SCAN against HSE06": {"on_each_member's_sign": {"agree": 2, "disagree": 0}, "on_each_pair's_order": {"agree": 0, "disagree": 1}, "mean_absolute_difference_as_percent_of_the_mean_size": 14.5, "mean_absolute_difference_in_changes_between_members_as_percent_of_their_mean_size": 166.7}, "HISS against HSE06": {"on_each_member's_sign": {"agree": 2, "disagree": 0}, "on_each_pair's_order": {"agree": 0, "disagree": 1}, "mean_difference": 0.255, "mean_absolute_difference_as_percent_of_the_mean_size": 23.2, "mean_absolute_difference_in_changes_between_members_as_percent_of_their_mean_size": 183.3}, "r²SCAN against HSE06": {"on_each_member's_sign": {"agree": 2, "disagree": 0}, "on_each_pair's_order": {"agree": 1, "disagree": 0}, "mean_difference": -0.63, "mean_absolute_difference_as_percent_of_the_mean_size": 57.3, "mean_absolute_difference_in_changes_between_members_as_percent_of_their_mean_size": 0.0}}}, {"quantity": "the classical barrier to capturing an electron, in eV, where the level is in the gap and the curves give one under 2.5", "methods_and_checks": ["DFT, in supercells of 120 to 224 sites, with the screened hybrid HSE06, r²SCAN with 1/ε∞ of exact exchange (DD-r²SCAN), the middle-range hybrid HISS and plain r²SCAN. Each has its own band edges and its own curves, along the line between the two charges' minima. A small v is a vacancy. These missed their lab check: half of 16 in HSE06 were 0.12 to 2.3 eV where the measured activation energy is under 0.09, so a high one doesn't show that the real capture is slow."], "members": [{"member": "Al_Zn–v_Ga", "note": "-1 is never the stable charge. Its own record has further notes.", "HSE06": 0.02, "DD-r²SCAN": 0.06, "HISS": 0.05}, {"member": "Al_Zn–v_In", "note": "It lies on site 2 of In's 2 kinds (6 O at a mean 2.19 Å in the crystal).", "HSE06": 0.05}]}, {"quantity": "the classical barrier to capturing a hole, in eV, where the level is in the gap and the curves give one under 2.5", "methods_and_checks": ["DFT, in supercells of 120 to 224 sites, with the screened hybrid HSE06, r²SCAN with 1/ε∞ of exact exchange (DD-r²SCAN), the middle-range hybrid HISS and plain r²SCAN. Each has its own band edges and its own curves, along the line between the two charges' minima. A small v is a vacancy. These missed their lab check: half of 16 in HSE06 were 0.12 to 2.3 eV where the measured activation energy is under 0.09, so a high one doesn't show that the real capture is slow."], "members": [{"member": "Al_Zn–v_Ga", "note": "-1 is never the stable charge. Its own record has further notes. HSE06's, DD-r²SCAN's, HISS's and r²SCAN's rest on an extended curve.", "HSE06": 0.06, "r²SCAN": 0.04}, {"member": "Al_Zn–v_In", "note": "It lies on site 2 of In's 2 kinds (6 O at a mean 2.19 Å in the crystal). HSE06's, DD-r²SCAN's, HISS's and r²SCAN's rest on an extended curve.", "HSE06": 0.02, "HISS": 0.08, "r²SCAN": 0.0}]}]}